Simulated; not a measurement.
{"formula": "BaCaZn2Si2", "space_group": "P-3m1", "property": "electric field gradients and quadrupole couplings", "method": {"name": "r²SCAN", "program": "dft", "known_error": "In our tests on 74 crystals, 83 quadrupole couplings of various elements lay typically 10% from the measured ones, and within 25% four times in five, though small ones can be far off."}, "notes": ["The gradients are for atoms at rest. Vzz is the tensor's principal value of largest size. A coupling is the size of eQVzz/h, for the isotope's tabulated quadrupole moment Q (Stone, IAEA, INDC(NDS)-0833, 2021)."], "caution": "Some of these results are doubtful; see the notes after them.", "values": {"sites": {"Ba": {"Vzz_1e21_V_per_m2": -7.53, "asymmetry": 0.0, "isotope": "137Ba", "quadrupole_coupling_size_MHz": 43.0, "highest_NQR_line_MHz": 21.5}, "Ca": {"Vzz_1e21_V_per_m2": -0.08, "asymmetry": 0.0, "isotope": "43Ca", "quadrupole_coupling_size_MHz": 0.075, "highest_NQR_line_MHz": 0.016}, "Zn": {"Vzz_1e21_V_per_m2": 11.7, "asymmetry": 0.0, "Vzz_axis": "along c", "isotope": "67Zn", "quadrupole_coupling_size_MHz": 34.4, "highest_NQR_line_MHz": 10.3}, "Si": {"Vzz_1e21_V_per_m2": -0.75, "asymmetry": 0.0}}}, "structure": {"cell": {"a": 4.282, "c": 8.975}, "sites": [["Ba", "1a", 0, 0, 0], ["Ca", "1b", 0, 0, 0.5], ["Zn", "2d", "1/3", "2/3", 0.2811], ["Si", "2d", "1/3", "2/3", 0.727]], "relaxed_in": "r²SCAN", "starting_structure": "a calculated one from the Open Quantum Materials Database"}, "ground_state": {"method": "r²SCAN", "program": "dft", "energy_above_hull_meV_per_atom": 1, "magnetic_order": "none"}, "notes_on_the_results": {"notes": ["At Ba, Ca and Si, a coarser mesh of k-points may change the gradient by up to a quarter, or by 0.04 × 10²¹ V/m² where it is small."]}, "run_times": {"this_property": ["r²SCAN single point with electric field gradients (6 atoms, 3,087 k-points): 9 s on 16 vCPUs (AMD EPYC).", "r²SCAN single point with electric field gradients (6 atoms, 1,575 k-points): 18 s on 4 vCPUs (AMD EPYC).", "Together these used 3.6 vCPU-minutes."]}}